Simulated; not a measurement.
{"formula": "NaBaScSi2O7", "space_group": "P2_1/m", "property": "electronic permittivity and Born charges", "method": {"name": "HSE06 perturbation theory, with the ions held, on the structure from r²SCAN", "program": "dft", "known_error": "In our tests of HSE06 on 19 crystals without moments, the electronic permittivity was typically 2% from the measured one, and at worst 35% too low."}, "notes": ["The indices and the reflectance, at normal incidence, hold well below the gap and above the vibrations, and the polarisability is by Clausius and Mossotti's relation. A single permittivity is a mean over directions, and the single index and the reflectance follow from the mean electronic permittivity. The principal indices are listed lowest first, and the birefringence is their spread.", "Tensors have x along a and y in the plane of a and b, and a Born tensor is that of the atom at its site's listed position, with a row for each direction of the field. An element's sites are numbered in the structure's order.", "The structure's stability wasn't tested in HSE06.", "The remaining notes are on the crystal's structure and ground state.", "The gap in r²SCAN is typically 20 to 30% too narrow, by our tests."], "structure": {"cell": {"a": 6.84, "b": 5.637, "c": 8.822, "beta": 109.45}, "sites": [["Na", "2e", 0.2285, 0.25, 0.0042], ["Ba", "2e", 0.206, 0.25, 0.5343], ["Sc", "2e", 0.8001, 0.25, 0.7335], ["Si", "2e", 0.5522, 0.25, 0.3193], ["Si", "2e", 0.8584, 0.25, 0.1562], ["O", "2e", 0.6129, 0.25, 0.1515], ["O", "2e", 0.763, 0.25, 0.4752], ["O", "2e", 0.8645, 0.25, 0.9757], ["O", "4f", 0.036, 0.5092, 0.7489], ["O", "4f", 0.4183, 0.0139, 0.3146]], "relaxed_in": "r²SCAN", "starting_structure": "a measured one from the Crystallography Open Database"}, "values": {"electronic_permittivity": 2.92, "refractive_index": 1.71, "principal_refractive_indices": [1.697, 1.701, 1.73], "birefringence": 0.033, "reflectance_below_the_gap": 0.069, "electronic_polarisability_Å3_per_formula_unit": 15.0, "electronic_permittivity_tensor": [[2.89, 0, 0], [0, 2.99, 0], [0, 0, 2.88]], "born_charges_e": [{"site": "Na", "mean": 1.17, "tensor": [[1.08, 0, 0.11], [0, 1.17, 0], [0.08, 0, 1.27]]}, {"site": "Ba", "mean": 2.64, "tensor": [[2.76, 0, -0.06], [0, 2.87, 0], [0.01, 0, 2.29]]}, {"site": "Sc", "mean": 3.89, "tensor": [[3.63, 0, 0.14], [0, 4.1, 0], [0.17, 0, 3.95]]}, {"site": "Si1", "mean": 3.18, "tensor": [[3.37, 0, -0.28], [0, 3.38, 0], [0.14, 0, 2.79]]}, {"site": "Si2", "mean": 3.29, "tensor": [[3.09, 0, 0.03], [0, 3.11, 0], [-0.56, 0, 3.66]]}, {"site": "O1", "mean": -1.84, "tensor": [[-2.58, 0, 0.54], [0, -1.16, 0], [0.5, 0, -1.79]]}, {"site": "O2", "mean": -2.06, "tensor": [[-1.89, 0, -0.2], [0, -1.96, 0], [-0.26, 0, -2.33]]}, {"site": "O3", "mean": -2.04, "tensor": [[-1.26, 0, 0.32], [0, -1.33, 0], [0.55, 0, -3.52]]}, {"site": "O4", "mean": -2.05, "tensor": [[-1.86, -0.53, -0.13], [-0.53, -2.47, -0.32], [-0.03, -0.34, -1.83]]}, {"site": "O5", "mean": -2.06, "tensor": [[-2.23, -0.76, -0.17], [-0.79, -2.63, -0.15], [-0.28, -0.16, -1.33]]}]}, "ground_state": {"method": "r²SCAN", "program": "dft", "energy_above_hull_meV_per_atom": 0, "magnetic_order": "none"}, "run_times": {"this_property": ["HSE06 single point (24 atoms, 12 k-points): 16 s on 16 vCPUs (AMD EPYC).", "HSE06 DFPT permittivity and Born charges with their ground state (24 atoms, 12 k-points, further k-points of its own for the field's response): 76 s on 16 vCPUs (AMD EPYC).", "Together these used 25 vCPU-minutes."]}}